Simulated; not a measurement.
{"formula": "V3Cr2Ga", "space_group": "P4/mmm", "property": "magnetic moments under pressure", "method": {"name": "r²SCAN, from cells of slightly less and more volume with the shape and atoms relaxed, at 0 K", "program": "dft", "known_error": "In our tests of r²SCAN on three strongly magnetic metals, the net moment's fall with pressure was within 12% of the measured one in two of them, but three times too small in YFe₂, and in 29 crystals whose d ln m/d ln V was 1 or more, another meta-GGA found no magnetic order in half, and typically differed by a factor of two in the rest."}, "notes": ["r²SCAN can give V, Cr or Mn moments that are too large, or that the real metal lacks, and may then make it far too soft. In one test, on ten metals in which a third or more of the atoms were of those elements and had at least 1 μB, three bulk moduli were 24 to 43% below the measured ones, and the rest within 18%.", "The remaining notes are on the crystal's structure and ground state.", "r²SCAN puts the magnetic metals Cr, Fe and Co too low in energy beside many of their compounds, so one that has been made can seem unstable, most of all where that element is among its competing phases.", "r²SCAN can give a metal moments that are too large, or that the real one lacks, and can choose the wrong order."], "values": {"log_moment_slope_with_log_volume": 3.93, "hydrostatic_bulk_modulus_GPa": 122}, "structure": {"cell": {"a": 3.037, "c": 8.658}, "sites": [["V", "1a", 0, 0, 0], ["V", "2g", 0, 0, 0.3213], ["Cr", "2h", 0.5, 0.5, 0.169], ["Ga", "1d", 0.5, 0.5, 0.5]], "relaxed_in": "r²SCAN", "starting_structure": "a calculated one from the Alexandria database"}, "ground_state": {"method": "r²SCAN", "program": "dft", "energy_above_hull_meV_per_atom": 87, "magnetic_order": "antiferromagnetic"}, "notes_on_the_results": {"notes": ["With 2% less and more volume (steps of 0.02 in ln V), and the shape and atoms relaxed, in the same magnetic order, the pressure changes by +2.51 and −2.38 GPa, which is a bulk modulus of 122 GPa. Each 1% of volume changes a by 0.36% and c by 0.28%.", "The integral of the spin density's size, which is 1.36 μB per atom, changes by −8.42% when squeezed and by +7.31% when stretched, so d ln m/d ln V is 3.93."]}, "run_times": {"this_property": ["r²SCAN relaxation in a fixed cell, 5 runs (12 atoms, 512 k-points, spin-polarised): from 14 s (1 step) to 31 s (4 steps) on 16 vCPUs (Intel Xeon), summing to 1.8 min."]}}